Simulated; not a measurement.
{"series": "Loss of AsH3 from MCl4(AsH3) as a neutral molecule, in the gas", "what_changes": "the central atom, M", "about": "These values are gathered from the members' own records, and the series may have further members that aren't given here. A pair of members is compared in the methods that have both. The methods disagree on it if two put it in opposite orders, each by more than any stated margin, and it's otherwise too close to tell if one is within that margin. Signs are counted likewise. A percentage is null where the mean size is within the margin. Agreement between methods doesn't show that they're right.", "quantities": [{"quantity": "the reaction's enthalpy at 298 K, in kJ/mol", "methods_and_checks": ["Single points, in Gaussian bases, on PBE0-D3(BJ) structures, with shared vibrational and spin–orbit terms. CCSD(T) is in a triple-zeta basis, with MP2's correction to quadruple zeta. A member may never have been made. The check that follows covers only the members that are marked as within it. On 25 measured binding enthalpies of neutral ligands (mostly CO on transition metals, and amines and ethers on group 13), ωB97M-V is off by a mean of 13 kJ/mol (12%), and misses the marks that were set beforehand."], "members": [{"member": "TiCl4(AsH3)", "ωB97M-V": 2.9, "PBE0-D3(BJ)": 11.1, "r²SCAN-D4": 3.2, "ωB97M(2)": 7.1, "CCSD(T)": 4.4}, {"member": "ZrCl4(AsH3)", "ωB97M-V": 28.5, "PBE0-D3(BJ)": 32.5, "r²SCAN-D4": 25.5, "ωB97M(2)": 31.3, "CCSD(T)": 28.8}, {"member": "HfCl4(AsH3)", "ωB97M-V": 27.9, "PBE0-D3(BJ)": 31.9, "r²SCAN-D4": 24.5, "ωB97M(2)": 31.5, "CCSD(T)": 27.4}, {"member": "SiCl4(AsH3)", "note": "In the lowest form found, AsH3 is only loosely held, over 1.3 times the sum of the covalent radii from the centre.", "ωB97M-V": 3.1, "PBE0-D3(BJ)": 4.3, "r²SCAN-D4": 1.8, "ωB97M(2)": 2.2, "CCSD(T)": 2.6}, {"member": "GeCl4(AsH3)", "note": "In the lowest form found, AsH3 is only loosely held, over 1.3 times the sum of the covalent radii from the centre.", "ωB97M-V": 3.9, "PBE0-D3(BJ)": 4.8, "r²SCAN-D4": 2.1, "ωB97M(2)": 2.8, "CCSD(T)": 3.3}, {"member": "SnCl4(AsH3)", "note": "In the lowest form found, AsH3 is only loosely held, over 1.3 times the sum of the covalent radii from the centre.", "ωB97M-V": 7.9, "PBE0-D3(BJ)": 9.0, "r²SCAN-D4": 5.0, "ωB97M(2)": 6.3, "CCSD(T)": 5.7}], "agreement": {"margin": 4.0, "all methods": {"on_each_member's_sign": {"agree": 3, "disagree": 0, "too_close_to_tell": 3}, "on_each_pair's_order": {"agree": 8, "disagree": 0, "too_close_to_tell": 7}}, "PBE0-D3(BJ) against ωB97M-V": {"on_each_member's_sign": {"agree": 3, "disagree": 0, "too_close_to_tell": 3}, "on_each_pair's_order": {"agree": 9, "disagree": 0, "too_close_to_tell": 6}, "mean_difference": 3.23, "mean_absolute_difference_as_percent_of_the_mean_size": 26.1, "mean_absolute_difference_in_changes_between_members_as_percent_of_their_mean_size": 23.3}, "r²SCAN-D4 against ωB97M-V": {"on_each_member's_sign": {"agree": 3, "disagree": 0, "too_close_to_tell": 3}, "on_each_pair's_order": {"agree": 8, "disagree": 0, "too_close_to_tell": 7}, "mean_difference": -2.02, "mean_absolute_difference_as_percent_of_the_mean_size": 17.1, "mean_absolute_difference_in_changes_between_members_as_percent_of_their_mean_size": 12.0}, "ωB97M(2) against ωB97M-V": {"on_each_member's_sign": {"agree": 3, "disagree": 0, "too_close_to_tell": 3}, "on_each_pair's_order": {"agree": 9, "disagree": 0, "too_close_to_tell": 6}, "mean_difference": 1.17, "mean_absolute_difference_as_percent_of_the_mean_size": 19.1, "mean_absolute_difference_in_changes_between_members_as_percent_of_their_mean_size": 22.7}, "CCSD(T) against ωB97M-V": {"on_each_member's_sign": {"agree": 3, "disagree": 0, "too_close_to_tell": 3}, "on_each_pair's_order": {"agree": 8, "disagree": 0, "too_close_to_tell": 7}, "mean_difference": -0.333, "mean_absolute_difference_as_percent_of_the_mean_size": 7.5, "mean_absolute_difference_in_changes_between_members_as_percent_of_their_mean_size": 10.3}}}, {"quantity": "the length of the bond that breaks, in Å", "methods_and_checks": ["Relaxed in PBE0-D3(BJ), in the DFT code. On 33 measured gas-phase bond lengths, PBE0-D3(BJ) is off by a mean of 0.009 Å (0.5%), and passes the marks that were set beforehand."], "members": [{"member": "TiCl4(AsH3)", "PBE0-D3(BJ)": 2.856}, {"member": "ZrCl4(AsH3)", "PBE0-D3(BJ)": 2.996}, {"member": "HfCl4(AsH3)", "PBE0-D3(BJ)": 2.972}]}]}